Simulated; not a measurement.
{"formula": "MnCo2Al3", "space_group": "P4/mmm", "property": "magnetic moments under pressure", "method": {"name": "r²SCAN, from cells of slightly less and more volume with the shape and atoms relaxed, at 0 K", "program": "dft", "known_error": "In our tests of r²SCAN on three strongly magnetic metals, the net moment's fall with pressure was within 12% of the measured one in two of them, but three times too small in YFe₂, and in 29 crystals whose d ln m/d ln V was 1 or more, another meta-GGA found no magnetic order in half, and typically differed by a factor of two in the rest."}, "notes": ["Those differ slightly, which adds to the error of any difference between the runs, and can by itself fail a check.", "The remaining notes are on the crystal's structure and ground state.", "r²SCAN puts the magnetic metals Cr, Fe and Co too low in energy beside many of their compounds, so one that has been made can seem unstable, most of all where that element is among its competing phases.", "r²SCAN can give a metal moments that are too large, or that the real one lacks, and can choose the wrong order."], "structure": {"cell": {"a": 2.865, "c": 8.795}, "sites": [["Mn", "1a", 0, 0, 0], ["Co", "2g", 0, 0, 0.3399], ["Al", "1d", 0.5, 0.5, 0.5], ["Al", "2h", 0.5, 0.5, 0.1857]], "relaxed_in": "r²SCAN", "starting_structure": "a calculated one from the Alexandria database"}, "values": {"log_moment_slope_with_log_volume": 2.66, "hydrostatic_bulk_modulus_GPa": 129}, "ground_state": {"method": "r²SCAN", "program": "dft", "energy_above_hull_meV_per_atom": 15, "magnetic_order": "antiferromagnetic"}, "notes_on_the_results": {"notes": ["With 2% less and more volume (steps of 0.02 in ln V), and the shape and atoms relaxed, in the same magnetic order, the pressure changes by +2.71 and −2.45 GPa, which is a bulk modulus of 129 GPa. Each 1% of volume changes a by 0.35% and c by 0.29%.", "The integral of the spin density's size, which is 0.80 μB per atom, changes by −5.43% when squeezed and by +5.19% when stretched, so d ln m/d ln V is 2.66."]}, "run_times": {"this_property": ["r²SCAN relaxation in a fixed cell, 4 runs (12 atoms, 576 k-points, spin-polarised): from 13 s (1 step) to 21 s (4 steps) on 16 vCPUs (AMD EPYC), summing to 70 s.", "r²SCAN relaxation in a fixed cell (12 atoms, 576 k-points, spin-polarised, 3 steps): 58 s on 16 vCPUs (AMD EPYC).", "Together these used 34 vCPU-minutes."]}}